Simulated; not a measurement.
{"molecule": "LaI2(OH)", "what": "How hydroxodiiodolanthanum ionises, takes up an electron and breaks into ions, in the gas", "formula": "HI2LaO", "ligands": {"OH": "hydroxo"}, "about": "Each species is calculated as one molecule in vacuum, in its lowest form found. Molecules are chosen to fill series, and some have never been made.", "series": ["The ions of MI2(OH), in the gas", "The ions of La(OH)X2, in the gas", "The ions of LaI₃₋ₙ(OH)ₙ, in the gas", "Ions by the loss of I from MI2(OH), in the gas", "Ions by the loss of X from La(OH)X2, in the gas", "Ions by the loss of OH from MI2(OH), in the gas", "Ions by the loss of OH from La(OH)X2, in the gas"], "method": {"program": "PySCF 2.15.1, with density fitting. Our own code converges most of its orbitals, by direct minimisation, moves the atoms, and does some of its sums in a faster order.", "structures": "Relaxed in ωB97X-D3(BJ) and def2-TZVP (def2-SVP on C and H past 12 atoms), with core potentials beyond Kr, and with diffuse s and p functions for an anion. Differences of its forces gave the harmonic vibrations. Hirshfeld's charges and spins rest on spherical, spin-restricted Hartree–Fock atoms in their ground configurations, with fractional fillings.", "search": "A neutral's shapes, conformers and spins were searched with the learned potential OrbMol-v2, and then with DFT. Each ion was relaxed in its likely spins, first in def2-SVP, from the neutral's structure, from forms that the potential proposed and, with up to 8 atoms, from stretched and bent ones. It's the lowest form that any start reached, even if its bonds changed. Other isomers weren't searched for, and may lie lower.", "energies": "Differences of single points on those structures, with all electrons and scalar relativity (X2C), in x2c-TZVPPall with diffuse s, p and d functions (on H, x2c-TZVPall with a diffuse s). Each electronic state is the lowest found in ωB97X-D3(BJ), and the other methods start from it. Open shells are unrestricted, and so is a singlet where that was found to lower it. The main method is ωB97M-V, whose VV10 term is added after convergence, and B2GP-PLYP is a double hybrid. Each species has the spin that is lowest in ωB97M-V, unless all three other functionals put another lower. PBE0, and r²SCAN more so, tend to spread a hole or an extra electron too widely, which makes such ions too stable. An anion counts only if it holds its electron, in ωB97M-V and at its own structure, since the energy of one that doesn't depends on the basis.", "CCSD(T)": "On BHandHLYP's determinant of the same state, in x2c-QZVPPall with diffuse s to f functions (on H, x2c-TZVPPall with diffuse s and p). The empty orbitals are cut to the natural ones with fillings over about 10⁻⁴, and MP2 adds the rest. The valence is correlated, with the outer core of groups 1 to 12 and the filled d shell of groups 13 and 14. It isn't extrapolated to a complete basis.", "shared_terms": "Every method's value includes the same spin–orbit shift, from two-component X2C with Boettger's screening, in a split-valence basis, with 30% exact and 70% non-collinear Slater exchange, whose spin part is scaled where a transition metal's spin would otherwise change. In tests that scaling itself lowered a state by up to 0.14 eV (2% of an ionisation energy), and which states had it isn't recorded. The shift can also miss much of a degenerate level's lowering, which matters most in small radicals of heavy metals. Adiabatic values and thresholds are for 0 K, with the same unscaled zero-point energies. Vertical ones have none. An affinity is positive where the anion lies below the neutral.", "neutrals_whose_search_was_refined_in_PBE0-D3(BJ)_in_dft": ["LaI2(OH)", "LaI2", "OH"]}, "checks_against_measurements": ["On 24 measured vertical ionisation energies of transition metals' compounds (d⁰ and d¹⁰ halides and oxides, metallocenes and two carbonyls), ωB97M-V is off by a mean of 0.22 eV (2.3%), which passes the limit of 5% that was set beforehand, as do its trends. It had no case like this one, so this counts as unchecked.", "On 23 measured adiabatic ionisation energies of transition metals' compounds (small oxides, carbonyls, Cp compounds and three monofluorides), ωB97M-V is off by a mean of 0.22 eV (2.9%), which passes the limit of 5% that was set beforehand, as do its trends. It had no case like this one, so this counts as unchecked.", "On 36 measured adiabatic electron affinities of transition metals' compounds (mostly oxides and carbonyls, with only two halides), ωB97M-V is off by a mean of 0.20 eV (9.8%), which passes the limit of 12% that was set beforehand, as do its trends. It had no case like this one, so this counts as unchecked.", "On 14 measured vertical detachment energies (two thirds of them of metal halides' closed-shell anions), ωB97M-V is off by a mean of 0.13 eV (2.7%), but that is too few to judge. It gave no value for 1 more. Its mean signed error is -2.0%, and its largest is 0.22 eV. Its differences between related molecules are 17% off, and 5 of the 5 that are clearly not zero have the right sign. The other methods' mean errors are PBE0-D3(BJ) 11.1% on 14, r²SCAN-D4 15.0% on 14, B2GP-PLYP-D3(BJ) 5.4% on 14, CCSD(T) 1.2% on 14.", "On 16 measured thresholds of dissociative ionisation (of halomethanes, three hydrides and three carbonyls), ωB97M-V is off by a mean of 0.25 eV (2.1%), which passes the limit of 3% that was set beforehand, as do its trends. It had no case like this one, so this counts as unchecked.", "Vertical affinities and the other thresholds have no check of their own."], "check_of_the_search": "120 of these molecules, of up to 25 atoms, were drawn at random and calculated again from other starts, with twice the search. Of 63 main-group ones, 59 kept their ionisation energies and adiabatic affinity within 0.05 eV (about 0.5% of an ionisation energy), and in 1 a value changed by over 0.2 eV or only one search found the ion. Of 57 with a transition metal, 54 kept their ionisation energies and adiabatic affinity within 0.05 eV (about 0.5% of an ionisation energy), and in none a value changed by over 0.2 eV or only one search found the ion.", "check_in_a_second_code": "Psi4 1.11 repeated ωB97M-V's single points for 56 small molecules drawn at random, from its own first guess and with no search for the electronic state. Of 99 adiabatic ionisation energies and affinities, 88 agree within 0.02 eV (about 0.2% of an ionisation energy, or 1% of an affinity), and 9 differ by over 0.1 eV. In 8 of those Psi4's total energies are the higher, as they would be if it stopped in a higher state. The median difference is 0.3 meV. ", "doubts": ["ωB97X-D3(BJ)'s bonds from iodine to heavy atoms are often 1 to 2% shorter than PBE0-D3(BJ)'s, and probably too short and stiff. We estimate that this lowers every method's vertical affinity and detachment energy by about 0.05 eV for each iodine, and by up to 0.3 eV (10 to 17%) in SnI4.", "Some of these results are doubtful; see the notes after them."], "ionisation": {"vertical_ionisation_energy": {"eV": {"ωB97M-V": 9.26, "PBE0-D3(BJ)": 8.86, "r²SCAN-D4": 8.7, "B2GP-PLYP-D3(BJ)": 9.17, "CCSD(T)": 9.22}, "agreement": "They agree on its sign, and span 0.56 eV (6% of ωB97M-V's).", "of_which_eV": {"spin–orbit": -0.24}}, "adiabatic_ionisation_energy": {"the_ion_is": "rearranged", "eV": {"ωB97M-V": 8.3, "PBE0-D3(BJ)": 8.15, "r²SCAN-D4": 8.14, "B2GP-PLYP-D3(BJ)": 8.24, "CCSD(T)": 8.36}, "agreement": "They agree on its sign, and span 0.22 eV (3% of ωB97M-V's).", "of_which_eV": {"zero-point": 0.01, "spin–orbit": -0.07}}, "the_ion's_relaxation_from_the_neutral's_structure_in_ωB97M-V_eV": -1.15, "the_orbital_that_is_emptied_in_ωB97M-V": {"percent_on": {"I 5p": 96}, "rms_radius_Å": 2.2, "without_that_electron_it_is_a": "doublet"}, "notes": ["LaI2(OH)⁺ has 1 new I–I contact at a bonding distance (3.16 Å).", "A spectrum is unlikely to show the adiabatic value, since that form is so unlike the neutral, and a barrier may lie between them.", "In the search's def2-SVP, the lowest form with the neutral's bonds is a doublet 0.6 eV higher, which may not be a minimum."]}, "attachment": {"vertical_electron_affinity": {"eV": {"ωB97M-V": 1.05, "PBE0-D3(BJ)": 1.18, "r²SCAN-D4": 1.2, "B2GP-PLYP-D3(BJ)": 1.15, "CCSD(T)": 1.19}, "agreement": "They agree on its sign, and span 0.15 eV (14% of ωB97M-V's).", "of_which_eV": {"spin–orbit": -0.01}}, "adiabatic_electron_affinity": {"eV": {"ωB97M-V": 1.2, "PBE0-D3(BJ)": 1.29, "r²SCAN-D4": 1.34, "B2GP-PLYP-D3(BJ)": 1.28, "CCSD(T)": 1.34}, "agreement": "They agree on its sign, and span 0.14 eV (12% of ωB97M-V's).", "of_which_eV": {"zero-point": 0.02, "spin–orbit": 0.0}}, "anion's_vertical_detachment_energy": {"eV": {"ωB97M-V": 1.23, "PBE0-D3(BJ)": 1.34, "r²SCAN-D4": 1.34, "B2GP-PLYP-D3(BJ)": 1.3, "CCSD(T)": 1.34}, "agreement": "They agree on its sign, and span 0.11 eV (9% of ωB97M-V's).", "of_which_eV": {"spin–orbit": -0.01}}, "the_ion's_relaxation_from_the_neutral's_structure_in_ωB97M-V_eV": -0.13, "the_extra_electron's_orbital_in_the_relaxed_anion_in_ωB97M-V": {"percent_on": {"La 5d": 46, "La 6s": 41, "beyond the free atoms' filled and partly filled shells": 12}, "rms_radius_Å": 2.4, "without_that_electron_it_is_a": "singlet"}}, "breaking": {"a_threshold_is": "The least energy that an electron has to bring, for two parts at rest in their lowest forms. An ion can appear later than that, since no barrier or rate of breaking is calculated, and attachment happens only at the molecule's resonances, which aren't calculated either. A negative threshold means that the step gives out energy. To break a bond into neutrals or an ion pair, an electron usually has to excite the molecule first, which can take several eV more than the energy given. Only the breaks that are listed were calculated, and another, such as one within a ligand or the loss of H2 or HX, may need less.", "breaks": [{"parts": [{"species": "LaI(OH)", "name": "hydroxoiodolanthanum", "spins": {"LaI(OH)": "doublet", "LaI(OH)⁺": "singlet", "LaI(OH)⁻": "singlet"}, "in_ωB97M-V_eV": {"adiabatic ionisation energy": 5.4, "adiabatic electron affinity": 1.02}}, {"species": "I", "name": "iodine atom", "spins": {"I": "doublet", "I⁺": "triplet", "I⁻": "singlet"}, "in_ωB97M-V_eV": {"adiabatic ionisation energy": 10.32, "adiabatic electron affinity": 2.92}}], "thresholds": [{"bond dissociation energy at 0 K": "LaI2(OH) → LaI(OH) + I", "eV": {"ωB97M-V": 3.95, "PBE0-D3(BJ)": 3.9, "r²SCAN-D4": 3.89, "B2GP-PLYP-D3(BJ)": 3.96, "CCSD(T)": 3.89}, "agreement": "They agree on its sign, and span 0.07 eV (2% of ωB97M-V's).", "of_which_eV": {"zero-point": -0.01, "spin–orbit": -0.28}}, {"dissociative ionisation": "e⁻ + LaI2(OH) → LaI(OH)⁺ + I + 2 e⁻", "eV": {"ωB97M-V": 9.35, "PBE0-D3(BJ)": 9.37, "r²SCAN-D4": 9.35, "B2GP-PLYP-D3(BJ)": 9.43, "CCSD(T)": 9.36}, "agreement": "They agree on its sign, and span 0.08 eV (1% of ωB97M-V's).", "of_which_eV": {"zero-point": 0.0, "spin–orbit": -0.29}, "dissociation_energy_of_LaI2(OH)⁺_into_these_in_ωB97M-V_eV": 1.05}, {"dissociative ionisation": "e⁻ + LaI2(OH) → LaI(OH) + I⁺ + 2 e⁻", "eV": {"ωB97M-V": 14.27, "PBE0-D3(BJ)": 14.26, "r²SCAN-D4": 14.27, "B2GP-PLYP-D3(BJ)": 14.22, "CCSD(T)": 14.14}, "agreement": "They agree on its sign, and span 0.13 eV (1% of ωB97M-V's).", "of_which_eV": {"zero-point": -0.01, "spin–orbit": -0.49}, "dissociation_energy_of_LaI2(OH)⁺_into_these_in_ωB97M-V_eV": 5.97}, {"dissociative attachment": "e⁻ + LaI2(OH) → LaI(OH)⁻ + I", "eV": {"ωB97M-V": 2.92, "PBE0-D3(BJ)": 3.01, "r²SCAN-D4": 3.15, "B2GP-PLYP-D3(BJ)": 2.96, "CCSD(T)": 2.68}, "agreement": "They agree on its sign, and span 0.47 eV (16% of ωB97M-V's).", "of_which_eV": {"zero-point": -0.03, "spin–orbit": -0.3}, "dissociation_energy_of_LaI2(OH)⁻_into_these_in_ωB97M-V_eV": 4.13}, {"dissociative attachment": "e⁻ + LaI2(OH) → LaI(OH) + I⁻", "eV": {"ωB97M-V": 1.02, "PBE0-D3(BJ)": 0.93, "r²SCAN-D4": 0.89, "B2GP-PLYP-D3(BJ)": 1.04, "CCSD(T)": 0.95}, "agreement": "They agree on its sign, and span 0.15 eV (15% of ωB97M-V's).", "of_which_eV": {"zero-point": -0.01, "spin–orbit": 0.02}, "dissociation_energy_of_LaI2(OH)⁻_into_these_in_ωB97M-V_eV": 2.23}, {"ion pair": "e⁻ + LaI2(OH) → LaI(OH)⁺ + I⁻ + e⁻", "eV": {"ωB97M-V": 6.42, "PBE0-D3(BJ)": 6.4, "r²SCAN-D4": 6.35, "B2GP-PLYP-D3(BJ)": 6.51, "CCSD(T)": 6.42}, "agreement": "They agree on its sign, and span 0.16 eV (2% of ωB97M-V's).", "of_which_eV": {"zero-point": 0.0, "spin–orbit": 0.02}}]}, {"parts": [{"species": "LaI2", "name": "lanthanum diiodide", "spins": {"LaI2": "doublet", "LaI2⁺": "singlet", "LaI2⁻": "singlet"}, "in_ωB97M-V_eV": {"adiabatic ionisation energy": 5.9, "adiabatic electron affinity": 1.61}}, {"species": "OH", "name": "hydroxyl radical", "spins": {"OH": "doublet", "OH⁺": "triplet", "OH⁻": "singlet"}, "in_ωB97M-V_eV": {"adiabatic ionisation energy": 12.98, "adiabatic electron affinity": 1.7}}], "thresholds": [{"bond dissociation energy at 0 K": "LaI2(OH) → LaI2 + OH", "eV": {"ωB97M-V": 5.66, "PBE0-D3(BJ)": 5.37, "r²SCAN-D4": 5.39, "B2GP-PLYP-D3(BJ)": 5.34, "CCSD(T)": 5.6}, "agreement": "They agree on its sign, and span 0.32 eV (6% of ωB97M-V's).", "of_which_eV": {"zero-point": -0.1, "spin–orbit": -0.01}}, {"dissociative ionisation": "e⁻ + LaI2(OH) → LaI2⁺ + OH + 2 e⁻", "eV": {"ωB97M-V": 11.55, "PBE0-D3(BJ)": 11.27, "r²SCAN-D4": 11.31, "B2GP-PLYP-D3(BJ)": 11.23, "CCSD(T)": 11.53}, "agreement": "They agree on its sign, and span 0.32 eV (3% of ωB97M-V's).", "of_which_eV": {"zero-point": -0.1, "spin–orbit": -0.03}, "dissociation_energy_of_LaI2(OH)⁺_into_these_in_ωB97M-V_eV": 3.26}, {"dissociative ionisation": "e⁻ + LaI2(OH) → LaI2 + OH⁺ + 2 e⁻", "eV": {"ωB97M-V": 18.63, "PBE0-D3(BJ)": 18.32, "r²SCAN-D4": 18.38, "B2GP-PLYP-D3(BJ)": 18.27, "CCSD(T)": 18.53}, "agreement": "They agree on its sign, and span 0.36 eV (2% of ωB97M-V's).", "of_which_eV": {"zero-point": -0.14, "spin–orbit": -0.01}, "dissociation_energy_of_LaI2(OH)⁺_into_these_in_ωB97M-V_eV": 10.34}, {"dissociative attachment": "e⁻ + LaI2(OH) → LaI2⁻ + OH", "eV": {"ωB97M-V": 4.05, "PBE0-D3(BJ)": 3.93, "r²SCAN-D4": 3.95, "B2GP-PLYP-D3(BJ)": 3.85, "CCSD(T)": 3.93}, "agreement": "They agree on its sign, and span 0.20 eV (5% of ωB97M-V's).", "of_which_eV": {"zero-point": -0.11, "spin–orbit": 0.0}, "dissociation_energy_of_LaI2(OH)⁻_into_these_in_ωB97M-V_eV": 5.26}, {"dissociative attachment": "e⁻ + LaI2(OH) → LaI2 + OH⁻", "eV": {"ωB97M-V": 3.95, "PBE0-D3(BJ)": 3.79, "r²SCAN-D4": 3.78, "B2GP-PLYP-D3(BJ)": 3.61, "CCSD(T)": 3.82}, "agreement": "They agree on its sign, and span 0.34 eV (9% of ωB97M-V's).", "of_which_eV": {"zero-point": -0.1, "spin–orbit": -0.01}, "dissociation_energy_of_LaI2(OH)⁻_into_these_in_ωB97M-V_eV": 5.16}, {"ion pair": "e⁻ + LaI2(OH) → LaI2⁺ + OH⁻ + e⁻", "eV": {"ωB97M-V": 9.85, "PBE0-D3(BJ)": 9.7, "r²SCAN-D4": 9.7, "B2GP-PLYP-D3(BJ)": 9.49, "CCSD(T)": 9.75}, "agreement": "They agree on its sign, and span 0.36 eV (4% of ωB97M-V's).", "of_which_eV": {"zero-point": -0.1, "spin–orbit": -0.03}}]}], "notes": ["In ωB97M-V the lowest dissociative ionisation here is e⁻ + LaI2(OH) → LaI(OH)⁺ + I + 2 e⁻, at 9.35 eV. It's the lowest in the other methods too.", "In ωB97M-V the lowest dissociative attachment here is e⁻ + LaI2(OH) → LaI(OH) + I⁻, at 1.02 eV. It's the lowest in the other methods too."]}, "structures": [{"species": "LaI2(OH)", "spin": "singlet", "in_ωB97X-D3(BJ)": {"parts": [{"part": "La", "count": 1, "Hirshfeld_charge_e": 0.88}, {"part": "I", "count": 2, "distances_Å": {"La–I": 2.939}, "Hirshfeld_charge_e": -0.29}, {"part": "OH", "count": 1, "distances_Å": {"La–O": 2.134}, "Hirshfeld_charge_e": -0.3}], "angles_degrees": {"I–La–I": [121], "I–La–O": [118]}, "zero_point_energy_eV": 0.363, "harmonic_wavenumbers_cm⁻¹": "22 39 93 172 220 317 443 591 3965", "atoms_Å": "La 0.000 0.000 0.000; I 0.933 -1.837 2.095; I -2.468 1.567 0.321; O 1.421 0.631 -1.461; H 2.080 0.946 -2.078"}}, {"species": "LaI2(OH)⁺", "spin": "doublet", "⟨S²⟩_in_ωB97M-V": 0.76, "starts_relaxed": {"by the learned potential": 22, "by DFT": 7}, "in_ωB97X-D3(BJ)": {"parts": [{"part": "La", "count": 1, "Hirshfeld_charge_e": 1.11, "Hirshfeld_spin": 0.01}, {"part": "I", "count": 2, "distances_Å": {"La–I": 2.976}, "Hirshfeld_charge_e": 0.06, "Hirshfeld_spin": 0.49}, {"part": "OH", "count": 1, "distances_Å": {"La–O": 2.073}, "Hirshfeld_charge_e": -0.22, "Hirshfeld_spin": 0.0}], "angles_degrees": {"I–La–I": [64], "I–La–O": [110]}, "zero_point_energy_eV": 0.375, "harmonic_wavenumbers_cm⁻¹": "62 77 112 148 204 440 441 655 3916", "atoms_Å": "La 0.000 0.000 0.000; I -1.092 -2.599 0.955; I -2.951 -0.326 -0.210; O 0.875 -0.250 -1.863; H 1.173 -0.466 -2.749"}}, {"species": "LaI2(OH)⁻", "spin": "doublet", "⟨S²⟩_in_ωB97M-V": 0.75, "starts_relaxed": {"by the learned potential": 22, "by DFT": 7}, "in_ωB97X-D3(BJ)": {"parts": [{"part": "La", "count": 1, "Hirshfeld_charge_e": 0.19, "Hirshfeld_spin": 0.94}, {"part": "I", "count": 2, "distances_Å": {"La–I": 3.02}, "Hirshfeld_charge_e": -0.42, "Hirshfeld_spin": 0.02}, {"part": "OH", "count": 1, "distances_Å": {"La–O": 2.179}, "Hirshfeld_charge_e": -0.36, "Hirshfeld_spin": 0.01}], "angles_degrees": {"I–La–I": [119], "I–La–O": [113, 114]}, "zero_point_energy_eV": 0.343, "harmonic_wavenumbers_cm⁻¹": "26 53 83 145 180 252 271 524 3998", "atoms_Å": "La 0.000 0.000 0.000; I 1.147 -1.545 2.328; I -2.303 1.891 0.502; O 1.539 0.830 -1.300; H 2.231 1.209 -1.834"}}], "notes_on_the_results": {"doubts": ["The spin–orbit shift, which is only rough for a transition metal's ions, is 0.49 eV for e⁻ + LaI2(OH) → LaI(OH) + I⁺ + 2 e⁻."]}, "run_times": ["ωB97X-D3(BJ) relaxations of a neutral species, with its vibrations, and its single points in four functionals and with spin–orbit coupling, and its ions at that structure, its Hartree–Fock orbitals and its dipole in small fields, in PySCF, 2 runs (3 to 5 atoms): 440 to 563 s each on 8 vCPUs (AMD EPYC).", "CCSD(T) in a quadruple-zeta basis, in PySCF, 12 runs (3 to 5 atoms): 94 to 1,306 s each on 8 vCPUs (AMD EPYC, Intel Xeon).", "search over the ions' shapes, conformers and spins, with the learned potential OrbMol-v2, 3 runs (3 to 5 atoms): 19 to 31 s each on 4 vCPUs (AMD EPYC).", "ωB97X-D3(BJ) relaxations of a cation, with its vibrations, and its single points in four functionals and with spin–orbit coupling, in PySCF, 2 runs (3 to 5 atoms): 340 to 552 s each on 8 vCPUs (AMD EPYC).", "ωB97X-D3(BJ) relaxations of an anion, with its vibrations, and its single points in four functionals and with spin–orbit coupling, in PySCF, 2 runs (3 to 5 atoms): 700 to 738 s each on 8 vCPUs (AMD EPYC).", "search over shapes, conformers and spins, with the learned potential OrbMol-v2 (4 atoms): 19 s on 4 vCPUs (AMD EPYC).", "ωB97X-D3(BJ) relaxations of a neutral species, with its vibrations, and its single points in four functionals and with spin–orbit coupling, and its ions at that structure, its Hartree–Fock orbitals and its dipole in small fields, in PySCF, 3 runs (1 to 4 atoms): 21 to 721 s each on 4 vCPUs (AMD EPYC).", "ωB97X-D3(BJ) relaxations of a cation, with its vibrations, and its single points in four functionals and with spin–orbit coupling, in PySCF, 3 runs (1 to 4 atoms): 16 to 264 s each on 4 vCPUs (AMD EPYC).", "ωB97X-D3(BJ) relaxations of an anion, with its vibrations, and its single points in four functionals and with spin–orbit coupling, in PySCF, 3 runs (1 to 4 atoms): 16 to 749 s each on 4 vCPUs (AMD EPYC).", "CCSD(T) in a quadruple-zeta basis, in PySCF, 6 runs (1 to 2 atoms): 8 to 45 s each on 4 vCPUs (AMD EPYC)."]}